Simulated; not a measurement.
{"formula": "AgFe2Cl8", "space_group": "C2/m", "property": "effective masses", "method": {"name": "r²SCAN+U+rVV10 without spin–orbit coupling or phonons, as the bare bands' conductivity masses, averaged over each edge's carriers at 300 K", "program": "The DFT code and BoltzTraP2 26.3.1"}, "notes": ["A carrier's mass is the harmonic mean over directions.", "The distance to the next band is the least at one k-point, among the states within 0.1 eV of the edge.", "The moments are held in their order, which a real crystal may have lost at 300 K. Another order, even of nearly the same energy, can halve or double a heavy mass.", "Values are capped at 50 mₑ. A heavier mass is only rough, and the interpolation's noise can make it far too light.", "These masses can depend strongly on the U, and with the same U two codes differed by a quarter in one of our tests. Real carriers in such a crystal may hop as small polarons, which are left out.", "The remaining notes are on the crystal's structure and ground state.", "r²SCAN+U+rVV10 can choose the wrong magnetic order, or give one to a crystal that really has none."], "caution": "Some of these results are doubtful; see the notes after them.", "values": {"electron_mass_mₑ": 13, "electron_masses_by_direction_mₑ": {"along c": 7.3, "normal to the bc plane": 22, "along b": 23}, "electron_density_of_states_mass_mₑ": 8.6, "effective_density_of_conduction_states_at_300_K_per_cm3": 6.3e+20, "distance_to_the_next_conduction_band_of_its_spin_eV": 1.76, "hole_mass_mₑ": 8.0, "hole_masses_by_direction_mₑ": {"along b": 2.9, "at 13° from [10−1]": "over 50", "at 25° from [101]": "over 50"}, "hole_density_of_states_mass_mₑ": 7.7, "effective_density_of_valence_states_at_300_K_per_cm3": 5.4e+20, "distance_to_the_next_valence_band_of_its_spin_eV": 0.05}, "structure": {"cell": {"a": 12.533, "b": 7.483, "c": 6.125, "beta": 99.13}, "sites": [["Ag", "2a", 0, 0, 0], ["Fe", "4i", 0.1816, 0, 0.6367], ["Cl", "4i", 0.1672, 0, 0.2635], ["Cl", "4i", 0.3534, 0, 0.743], ["Cl", "8j", 0.0977, 0.2325, 0.7554]], "relaxed_in": "r²SCAN+U+rVV10 (U = 2.5 eV on Fe)", "starting_structure": "a calculated one from the Alexandria database"}, "ground_state": {"method": "r²SCAN+U+rVV10", "program": "dft", "energy_above_hull_meV_per_atom": 72, "magnetic_order": "antiferromagnetic"}, "notes_on_the_results": {"notes": ["Holes: 2.87 mₑ along b, 50 at 13° from [10−1] and 210 at 25° from [101], with a harmonic mean of 8.03. Their density-of-states mass, with all bands and valleys, is 7.73 mₑ. At the edge's own wavevector, the next band of its spin lies 0.16 eV lower. Among the states within 0.1 eV of the edge, that vertical distance falls to about 0.05 eV.", "The gap of these bands, 0.40 eV, is well under HSE06's, 1.21, but HSE06 can overstate the gaps of such compounds, so either may be the nearer.", "The real crystal may be a metal, without these band edges.", "The magnetic cell is twice as large as the crystal's primitive cell. That folds the bands, so the next band can be the same one, brought from another wavevector.", "The remaining notes are on the crystal's structure and ground state.", "The crystal has moments on Ag, which has no U, and in our tests on such compounds the gap in r²SCAN+U+rVV10 was typically a third of HSE06's."], "on_the_method": {"known_error": "We have no test on magnets or on bands as narrow as its electrons' and holes', whose masses depend strongly on the functional and the U, and whose real carriers often hop as small polarons."}}, "run_times": {"this_property": ["r²SCAN+U+rVV10 single point with band energies, 5 runs (22 atoms, 72 k-points, spin-polarised): from 50 s (bands at 1 k-point) to 5.2 min (bands at 320 k-points) on 16 vCPUs, summing to 9.8 min.", "BoltzTraP2, band interpolation and Boltzmann transport (22 atoms, 14 bands, 198 irreducible k-points): 4 s on 4 vCPUs (Intel Xeon).", "Together these used 2.6 vCPU-hours."]}}